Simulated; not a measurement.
{"formula": "Li2GeBr4", "space_group": "Fdd2", "property": "relaxed structure and formation energy", "method": {"name": "r²SCAN+rVV10", "program": "dft"}, "notes": ["A learned potential took the relaxation's first steps, and DFT finished it. No distortion of lower symmetry was looked for, except any that an order of spins or orbitals brings, so the crystal may be unstable against one.", "The hull is built from a list of measured and predicted phases of these elements, in the same method. Most of those were relaxed by a learned potential and then loosely by DFT, which in a few left the potential's cell as it was.", "A label such as Br1 counts that element's sites, in the structure's order.", "The formation energy is relative to bcc Li, diamond Ge and solid Br₂.", "Our list of phases has no other structure of this formula, so none was compared.", "The gap of a halide in r²SCAN+rVV10 is typically 25 to 35% too narrow, by our tests."], "values": {"formation_energy_eV_per_atom": -1.208, "energy_above_hull_meV_per_atom": 26, "cohesive_energy_eV_per_atom": 3.1, "band_gap_eV": 2.75, "gap_is_direct": false, "least_direct_gap_eV": 3.14, "density_g_per_cm3": 3.86, "volume_Å3_per_atom": 24.97, "magnetic_order": "none", "dimensions_of_bonding": 3, "is_polar": true, "nearest_neighbours_Å": {"Li–Br": 2.59, "Ge–Br": 2.67}, "neighbours": {"Li": "6 Br (5 at 2.59 to 2.79 and 1 at 3.35 Å) [LiBr₆ octahedron, uneven bonds, angles 79 to 103°]", "Ge": "6 Br (2 at 2.67, 2 at 2.79 and 2 at 2.94 Å) [GeBr₆ octahedron, uneven bonds, angles 85 to 98°]", "Br1": "3 Li (1 at 2.64, 1 at 2.79 and 1 at 3.35 Å) and 2 Ge at 2.79 and 2.94 Å", "Br2": "3 Li (1 at 2.59, 1 at 2.68 and 1 at 2.74 Å) and 1 Ge at 2.67 Å"}, "shortest_distances_of_other_pairs_Å": {"Li–Ge": 3.59, "Li–Li": 3.92}, "lowest_mixture_of_other_formulas": [{"formula": "LiBr", "space_group": "Fm-3m", "share_of_atoms": 0.571, "formation_energy_eV_per_atom": -1.736, "structure_is_from": "the Materials Project"}, {"formula": "GeBr2", "space_group": "P2_1/c", "share_of_atoms": 0.429, "formation_energy_eV_per_atom": -0.563, "structure_is_from": "the Materials Project"}], "energy_above_that_mixture_meV_per_atom": 26}, "structure": {"cell": {"a": 13.018, "b": 14.02, "c": 7.661}, "sites": [["Li", "16b", 0.0245, 0.2308, 0], ["Ge", "8a", 0, 0, 0.2359], ["Br", "16b", 0.1141, 0.3321, 0.7535], ["Br", "16b", 0.1179, 0.3259, 0.2583]], "relaxed_in": "r²SCAN+rVV10", "before_relaxation": {"source": "a calculated one from the Alexandria database", "space_group": "Fdd2", "cell": {"a": 13.52, "b": 14.439, "c": 7.707}, "sites": [["Li", "16b", 0.0248, 0.2227, 0], ["Ge", "8a", 0, 0, 0.2439], ["Br", "16b", 0.1036, 0.3291, 0.7536], ["Br", "16b", 0.1232, 0.3199, 0.2607]]}}, "notes_on_the_results": {"notes": ["Through its 6 Br, Li shares a face with 1 Ge, edges with 2 Li and 2 Ge, and corners with 8 Li (Li–Br–Li 129 to 135°) and 2 Ge. Through its 6 Br, Ge shares faces with 2 Li, edges with 4 Li, and corners with 4 Li and 4 Ge (Ge–Br–Ge 128°).", "No moments survive from a start with parallel spins.", "The band gap is indirect, from a point near k = (0, 0, 0.52) to a point near k = (0.71, 0, 0). The least direct gap lies at the zone-boundary point k = (0.5, 0.5, 0.5). Here k is in the reciprocal axes of the conventional cell."], "on_the_method": {"known_error": "On compounds with a large volume per atom in our tests, it missed measured formation enthalpies by 0.06 eV per atom and volumes by 1.7% on average. Its competing phases and elements may have used any of our builds. Put on one zero, their energies agreed within 0.13 meV per atom in nine of ten, but about one magnetic run in fifty ended in another state."}}, "run_times": {"relaxation_and_ground_state": ["The learned potential PET-MAD, first guess at the structure, which DFT may not use (14 atoms): 14 s on 4 vCPUs (Intel Xeon).", "r²SCAN+rVV10 single point, 2 runs (14 atoms): 12 s (3×3×3 k-mesh, spin-polarised) and 17 s (5×5×5 k-mesh) on 4 vCPUs (Intel Xeon).", "r²SCAN+rVV10 relaxation (14 atoms, 3×3×3 k-mesh, 7 steps): 8 s on 16 vCPUs (Intel Xeon).", "r²SCAN+rVV10 single point with band energies, 2 runs (14 atoms, 3×3×3 k-mesh): 9 s (bands at 48 k-points) and 11 s (bands at 66 k-points) on 16 vCPUs (Intel Xeon).", "Together these used 10 vCPU-minutes."]}}